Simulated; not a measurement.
{"step": "Mo(NH2)I3* → Mo(NH)I3* + H*", "face": "β-Mo₂N(001)", "about": "Part of a network of reactions for the thermal atomic layer deposition of Mo2N on itself. The slab was cut from the crystal at rev-vdW-DF2's lattice (a = 4.244, c = 7.987 Å), and is 10.3 Å thick, with its lowest 67% of atoms held and Mo and N outermost. In rev-vdW-DF2 it had the lowest surface energy of 12 endings with the film's own formula, of 8 low-index faces that aren't polar, each in its smallest cell. In rev-vdW-DF2's tests of this slab with Cl, CO and an adatom, a finer k-mesh than the energies' moved an energy of adsorption by up to 0.03 eV (1.3%), a wider cell (where the site was the same) by 0.01 eV (0.4%), and more held layers by 0.01 eV (0.6%), where the percentages are of those energies' mean size. In rev-vdW-DF2 3.5% of the bulk crystal's phonon modes are imaginary, down to 125i cm⁻¹, so it may distort, though this slab didn't. By that functional's static energies this ending would take up more N wherever the film is stable, so a lone fragment here binds to a face that would probably be partly covered. Vibrations are taken on a rigid slab, so by the reduced mass the stretch of a bond to one of its N, other than H's, can be a quarter or more too low. The film is taken to be this form of the crystal, though it may grow in another, or be amorphous.", "method": "Plane-wave PAW DFT in our DFT code. rev-vdW-DF2 made the structures and vibrations, from starts that learned potentials proposed, and r²SCAN+rVV10, optB88-vdW and RPBE are single points on those structures. optB88-vdW is close kin to rev-vdW-DF2, so their agreement shows little, and RPBE has no dispersion, so it binds large fragments too weakly. A star marks what is adsorbed. Each fragment is alone in its cell on a clean face, where a film that grows is crowded and rough. Energies are electronic, with no zero-point energy unless they say so. The slab is Mo72N36, with its lowest 72 atoms held, in a cell of 1.08 nm² by 25 Å, with a dipole correction. Its k-mesh is 2×2 shifted for structures and 3×3 shifted for energies, which are extrapolated from a Gaussian smearing of 0.2 eV. Each energy had a search for lower electronic states. rev-vdW-DF2's also tested for a magnet, and the other methods have spin only where it found one. Wavenumbers are with the slab held still, so by the reduced mass the stretch of a bond to one of its atoms is too low, by up to about half where that atom is much the lighter. Reactants and products are each at their lowest found, and apart, from runs that aren't among those timed here. Atoms count as bonded within 1.22 times the sum of their covalent radii plus 0.1 Å, and hollows of different stacking aren't told apart.", "search": "The learned potential PET-MAD began 18 scans and 40 guesses with the bonds half made, and refined the lowest, which it also tried at 24 other places. Another learned potential climbed from 32 copies of the lowest tops. DFT tried 2 of the lowest paths, and a lower one may exist. Moves between sites and conformers are taken to be faster than the step. One calculator jumped between all these structures, which is the likely cause of any warning on its trajectory's energy.", "known_errors": ["Against 15 barriers of small molecules on Ru, Rh, Ir and NiAl, derived from measurements (three are those of functionals that match molecular beams, one of them RPBE), the mean absolute error was 0.41 eV (46% of the mean size) in rev-vdW-DF2, 0.50 (55%) in r²SCAN+rVV10, 0.35 (39%) in optB88-vdW and 0.16 (18%) in RPBE. On average rev-vdW-DF2 put the 7 from the gas 0.56 eV (77%) too low, the 5 splittings on the surface 0.29 eV (31%) too low and the 3 recombinations 0.28 eV (22%) too high. In rev-vdW-DF2, 29 differences between them of over 0.2 eV (0.87 on average) were 58% off, and 86% had the right sign. So rev-vdW-DF2 missed our pass mark (0.2 eV and 25%, with differences under 50% off and 85% right in sign). RPBE met it. Trends between faces are barely tested. No measured case had a halogen, a precursor or a large ligand, or was on Mo or a silicide.", "In all 26 whole reactions that were checked against tabulated enthalpies (of metal halides, carbonyls and RuO₄), all four methods put the way from the gaseous precursor to the film too far uphill, by a mean 1.6 to 1.9 eV a molecule (47% to 57% of the mean size). Their spread doesn't show this error, and how it's shared among the steps is unknown.", "A random 162 steps were searched again on PET-MAD alone, about three times as hard and from another seed. In rev-vdW-DF2 its top was over 0.1 eV lower (about 14% of a typical barrier) in 24, and that much higher in 11. Only 10 of the lower ones were converged saddles that lead to the products, and those were at most 0.5 eV lower.", "As a test of the program alone, VASP made r²SCAN+rVV10 single points on the same structures for 1099 steps of smaller fragments without spin. Its barriers differed from our DFT code's by a mean 0.004 eV (0.6% of their mean size), and by at most 0.03."], "outcome": "The top is a saddle that was converged on DFT's forces, with a negative curvature along its mode. DFT relaxations from its two sides gave the structures before and after it. Those could stop at 0.05 eV/Å, so either may be a shelf and no true minimum.", "top_above_the_reactants_eV": {"rev-vdW-DF2": 1.46, "r²SCAN+rVV10": 1.47, "optB88-vdW": 1.5, "RPBE": 1.29, "range": "0.21 eV, 15% of their mean size (0.04 eV without RPBE)"}, "reaction_energy_eV": {"rev-vdW-DF2": 0.2, "r²SCAN+rVV10": 0.33, "optB88-vdW": 0.25, "RPBE": 0.01, "range": "0.32 eV, 162% of their mean size (0.13 eV without RPBE)", "signs": "too near zero to tell"}, "rates": {"about": "By transition-state theory, at kT/h over the highest in free energy of the top and the two sides, with no tunnelling, diffusion or count of equivalent paths. Where two fragments meet, a constant is per site, and is to be multiplied by both coverages. The adsorbate's atoms vibrate harmonically on a rigid slab, with imaginary modes and those under 50 cm⁻¹ raised to that, which understates the entropy of what is loosely bound.", "°C": [200, 300, 400], "forward": {"rev-vdW-DF2_zero_point_change_to_the_top_eV": -0.24, "rev-vdW-DF2_prefactor_over_the_top_at_300_°C_per_s": "1.8e+13", "log10_rate_constant_per_s": {"rev-vdW-DF2": [0.1, 2.5, 4.2], "r²SCAN+rVV10": [0.0, 2.4, 4.1], "optB88-vdW": [-0.3, 2.1, 3.8], "RPBE": [2.0, 4.0, 5.5], "range": [2.3, 1.9, 1.7], "range_without_RPBE": [0.4, 0.4, 0.4]}}, "backward": {"rev-vdW-DF2_zero_point_change_to_the_top_eV": -0.01, "rev-vdW-DF2_prefactor_over_the_top_at_300_°C_per_s": "8.4e+12", "log10_rate_constant_per_s": {"rev-vdW-DF2": [-0.5, 1.9, 3.6], "r²SCAN+rVV10": [0.9, 3.1, 4.5], "optB88-vdW": [-0.4, 2.0, 3.6], "RPBE": [-0.6, 1.8, 3.5], "range": [1.5, 1.3, 1.0], "range_without_RPBE": [1.4, 1.2, 0.9]}}}, "in_rev-vdW-DF2": {"apart": {"Mo(NH2)I3*": "Mo to 3 Mo and 1 N; I to 1 Mo; I to 2 Mo (×2); N to 1 Mo", "Mo(NH)I3*": "Mo to 4 Mo; I to 1 Mo (×3); N to 1 Mo", "H*": "H to 4 Mo"}, "along_the_path": {"before": {"eV_against_the_top_on_the_structures_mesh": -1.3, "parting_N5–H6_Å": 1.03, "bonded": "Mo to 4 Mo; I to 1 Mo (×3); N to 1 Mo"}, "top": {"eV_against_the_top_on_the_structures_mesh": 0.0, "parting_N5–H6_Å": 1.46, "bonded": "Mo to 4 Mo; I to 1 Mo (×3); N to 1 Mo; H to 2 Mo"}, "after": {"eV_against_the_top_on_the_structures_mesh": -1.21, "parting_N5–H6_Å": 2.9, "bonded": "Mo to 4 Mo; I to 1 Mo (×3); N to 1 Mo; H to 4 Mo"}}, "at_the_top": {"bonds_to_the_slab_Å": {"Mo1–Mo(s)": [2.77, 2.78, 2.95, 3.12], "I2–Mo(s)": [2.81], "I3–Mo(s)": [2.82], "I4–Mo(s)": [2.8], "N5–Mo(s)": [2.09], "H6–Mo(s)": [2.04, 2.17]}, "own_bonds_Å": {"Mo1–I2": 2.84, "Mo1–I3": 2.88, "Mo1–I4": 2.88, "Mo1–N5": 1.93, "N5–H7": 1.03}, "bader_charge_e": -1.11, "bader_charges_e": {"Mo1": 0.85, "I2": -0.41, "I3": -0.41, "I4": -0.39, "N5": -1.08, "H6": -0.04, "H7": 0.37}, "work_function_eV": {"clean": 4.15, "with_it": 4.28}, "d_band_centre_of_the_bonded_atoms_when_clean_eV": -0.31, "moment_of_the_cell_μB": 0.39, "largest_move_of_a_slab_atom_Å": 0.26, "wavenumbers_cm-1": "1330i 30 40 47 59 69 76 99 103 115 129 148 170 258 412 529 584 646 819 1182 3326", "structure_Å": "Mo1 0.00 0.00 1.77; I2 -1.89 -1.98 2.54; I3 1.95 -1.98 2.54; I4 -1.95 2.02 2.40; N5 1.46 1.26 1.78; H6 1.71 2.57 1.18; H7 2.33 1.23 2.33; Mo(s) 1.41 1.19 -0.30; Mo(s) -1.59 -1.77 -0.24; Mo(s) 1.35 -1.74 -0.20; Mo(s) -1.58 1.13 -0.23; Mo(s) 1.48 4.18 -0.25"}}, "doubts": ["Some of these results are doubtful; see the notes after them."], "notes_on_the_results": {"doubts": ["Mo(NH2)I3* had the program's warning on its electronic state: density in vacuum.", "Mo(NH)I3* had the program's warning on its electronic state: density in vacuum.", "The top has a moment in r²SCAN+rVV10 that differs from rev-vdW-DF2's by over 2 μB, so that energy may include the slab's own magnetism.", "The top had the program's warning on its electronic state: density in vacuum."]}, "run_times": ["a search for a fragment's poses with the learned potential PET-MAD (115 atoms): 821 s on 16 vCPUs (AMD EPYC).", "a search for a step's saddles with the learned potential PET-MAD (115 atoms): 1,170 s on 16 vCPUs (Intel Xeon).", "rev-vdW-DF2 search for a saddle and its ends in our DFT code, with the learned potential PET-MAD choosing the steps (115 atoms): 4,414 s on 16 vCPUs (AMD EPYC).", "rev-vdW-DF2 relaxation of a slab in our DFT code (108 atoms): 56 s on 16 vCPUs (AMD EPYC).", "rev-vdW-DF2 single point on a slab in our DFT code, with a search for lower electronic states, 2 runs (108 atoms): 35 to 473 s each on 16 vCPUs (AMD EPYC, Intel Xeon).", "r²SCAN+rVV10 single point on a slab in our DFT code, with a search for lower electronic states (108 atoms): 332 s on 16 vCPUs (Intel Xeon).", "optB88-vdW single point on a slab in our DFT code, with a search for lower electronic states (108 atoms): 247 s on 16 vCPUs (Intel Xeon).", "RPBE single point on a slab in our DFT code, with a search for lower electronic states (108 atoms): 180 s on 16 vCPUs (Intel Xeon).", "searches for saddles and their ends with a learned potential, and not DFT (115 atoms): 21 s on one shared H100.", "rev-vdW-DF2 single point on a slab in our DFT code, with a search for lower electronic states (115 atoms): 1,691 s on 32 vCPUs (Intel Xeon).", "r²SCAN+rVV10 single point on a slab in our DFT code, with a search for lower electronic states (115 atoms): 3,308 s on 32 vCPUs (Intel Xeon).", "optB88-vdW single point on a slab in our DFT code, with a search for lower electronic states (115 atoms): 267 s on 32 vCPUs (AMD EPYC).", "RPBE single point on a slab in our DFT code, with a search for lower electronic states (115 atoms): 252 s on 32 vCPUs (AMD EPYC).", "rev-vdW-DF2 force constants of an adsorbate by finite differences in our DFT code, 2 runs (115 atoms): 965 to 1,729 s each on 16 vCPUs (AMD EPYC, Intel Xeon)."]}